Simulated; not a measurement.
{"formula": "Ti2AlB2", "space_group": "Cmmm", "property": "Bader charges", "method": {"name": "r²SCAN, with Bader's analysis of the density", "program": "our DFT code", "known_error": "In our tests on over 100 crystals, our DFT code's and VASP's mean charges of an element differed by 0.01 e in the median, and by about 0.3 e at most, in perchlorates, where our DFT code's match a calculation with all the electrons."}, "notes": ["A Bader charge is not an oxidation state: in a salt it's usually smaller, and in an alloy it also counts how the atoms share the space.", "Our own script averages the atoms' charges, and gives any maximum of the density on a bond between two like atoms of a non-metal or metalloid to those atoms.", "Electrons between the atoms, as in an electride, count as an atom's unless the density has a maximum there."], "structure": {"cell": {"a": 3.041, "b": 11.283, "c": 3.301}, "sites": [["Ti", "4i", 0, 0.144, 0], ["Al", "2c", 0.5, 0, 0.5], ["B", "4j", 0, 0.2897, 0.5]], "relaxed_in": "r²SCAN", "starting_structure": "a calculated one from the Alexandria database"}, "values": {"mean_charges_e": {"Ti": 1.31, "Al": 0.27, "B": -1.45}, "mean_basin_volumes_Å3": {"Ti": 9.7, "Al": 14.1, "B": 11.5}}, "ground_state": {"method": "r²SCAN", "program": "our DFT code", "energy_above_hull_meV_per_atom": 24, "magnetic_order": "none"}, "run_times": {"this_property": ["Our DFT code, r²SCAN single point with Bader charges (5 atoms, 1,728 k-points): 15 s on 4 vCPUs (AMD EPYC)."]}}